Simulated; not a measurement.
{"reaction": "ReO3Br → ReO3 + Br", "what": "Loss of Br from bromotrioxorhenium as a radical, in the gas", "about": "Each species is calculated as one uncharged molecule in vacuum, in its lowest form found, whatever its form in a real solid, liquid or vapour. Molecules are chosen to fill series, and some have never been made.", "series": ["Loss of X from ReO3X as a radical, in the gas"], "method": {"program": "The DFT code, in Gaussian basis sets, with all electrons and scalar relativity (X2C).", "structures": "Shapes, conformers and spins were searched with the learned potential OrbMol-v2. The lowest few of each spin were then relaxed in PBE0-D3(BJ), which also gave the harmonic vibrations. That used x2c-TZVPPall on C and H, and the energies' basis on other atoms.", "energies": "Single points on those structures, each with a search for lower electronic states, in x2c-TZVPPall (quadruple zeta from K on) with added diffuse functions, and with no counterpoise correction. Open shells are unrestricted, and so is a singlet where that lowers it. Each species has the spin that is lowest in ωB97M-V, which is the main method. ωB97M(2) is a double hybrid. Its second-order term can fail badly for a partly filled d shell, above all in the first row.", "CCSD(T)": "On restricted Hartree–Fock orbitals, in x2c-TZVPPall, plus MP2's change on going to x2c-QZVPPall with added diffuse functions. Hf to Hg instead have cc-pwCVTZ-PP and cc-pwCVQZ-PP, with core potentials. The valence is correlated, with any shells just under it, and the rest is frozen. It isn't extrapolated to a complete basis.", "thermal_terms": "An ideal gas at 1 bar, of rigid rotors with PBE0-D3(BJ)'s unscaled harmonic vibrations. The entropy of modes under about 100 cm⁻¹ is damped by Grimme's formula. Only one conformer counts, so entropies and free energies of floppy molecules are rough. All the methods share these terms, and the spin–orbit shift.", "charges_and_bond_orders": "Intrinsic charges and spin populations come from the DFT code's own form of intrinsic atomic orbitals, and bond orders are Wiberg–Mayer indices in similar orbitals.", "spin_orbit_coupling": "Its shift is that of self-consistent two-component PBE0, in a triple-zeta basis with spin–orbit core potentials on heavy atoms. A light degenerate radical has its first-order lowering instead, and a free F, Cl or Br atom has its hydride's shift plus that lowering (an atom's from the DFT code's built-in PBE atom)."}, "check_against_measurements": "On 30 measured transition metals' bond enthalpies (nearly all to F, Cl or methyl, and none of them to Zr or Hf), ωB97M-V is off by a mean of 18 kJ/mol (4.8%), and passes the marks that were set beforehand. Its changes between like molecules are 23% off, and 47 of the 49 clear ones have the right sign. The other methods' mean errors are PBE0-D3(BJ) 3.7%, r²SCAN-D4 6.2%, ωB97M(2) 5.3%, CCSD(T) 3.8% on 25. CCSD(T)'s leaves out 1 case with a free Cu atom or opposed spins, withheld by a rule made after this check showed that such values can be far off.", "check_of_the_search": "Of 139 random reactions that were searched again, with 2.5 times the effort and other random starts, 0 of 263 species and 2 of 32 saddles came out over 4 kJ/mol lower. The largest fall in a barrier was 41 kJ/mol (13%). The reaction enthalpies moved by a mean of 0.1 kJ/mol (0.04%). That leaves out 1 whose repeat hadn't ended.", "products_less_reactants": {"enthalpy_at_298_K_kJ_per_mol": {"ωB97M-V": 324.4, "PBE0-D3(BJ)": 347.7, "r²SCAN-D4": 363.1, "ωB97M(2)": 353.2, "CCSD(T)": 343.8}, "agreement": "The 5 values agree on its sign. They span 39 kJ/mol, or 12% of ωB97M-V's.", "its_parts_kJ_per_mol": {"ωB97M-V electronic energy": 343.4, "spin–orbit shift": -16.5, "PBE0-D3(BJ) zero-point energy": -5.0, "heating to 298 K": 2.5}, "PBE0-D3(BJ)_entropy_at_298_K_J_per_mol_K": 141, "ωB97M-V_Gibbs_energy_at_1_bar_kJ_per_mol": {"298 K": 282, "500 K": 254, "700 K": 226}, "D3(BJ)_dispersion's_part_of_PBE0's_value_kJ_per_mol": 6.9}, "the_broken_bond_in_PBE0-D3(BJ)": {"ligand": "Br", "distances_Å": {"Re–Br": 2.369}, "bond_order": 0.85, "relaxed_force_constant_N_per_m": 273, "ligand's_intrinsic_charge_e": -0.25, "ligand's_Bader_charge_e": -0.35, "electronic_energy_to_part_the_unrelaxed_fragments_kJ_per_mol": 379, "their_relaxation_afterwards_kJ_per_mol": {"the rest": -13, "the ligand": 0}}, "ceilings_on_the_rate": {"method": "A rough ceiling, as no path was searched: the equilibrium constant, times the rate at which the two products would rejoin if every collision of hard spheres 5 Å across did so, and at most kT/h. A barrier to rejoining, a change of spin or the need to line up makes the real rate lower, perhaps by powers of ten. It's the forward rate alone, in the high-pressure limit, so a small molecule at a reactor's pressure can be far slower, and a surface far faster. The rates aren't checked against measurements, and an error of 10 kJ/mol changes one 8-fold at 300 °C. The methods share their entropies, whose error can be tenfold too, and isn't in the spread.", "200 °C": {"log10_of_the_rate_per_s": {"ωB97M-V": -18.8, "PBE0-D3(BJ)": -21.3, "r²SCAN-D4": -23.0, "ωB97M(2)": -21.9, "CCSD(T)": -20.9}, "spread_across_methods_in_powers_of_ten": 4.3, "in_ωB97M-V": {"set_by": "the products' parting", "ΔH_kJ_per_mol": 324, "log10_of_the_prefactor_of_exp(−ΔH/RT)_per_s": 17.0}}, "300 °C": {"log10_of_the_rate_per_s": {"ωB97M-V": -12.6, "PBE0-D3(BJ)": -14.7, "r²SCAN-D4": -16.1, "ωB97M(2)": -15.2, "CCSD(T)": -14.3}, "spread_across_methods_in_powers_of_ten": 3.5, "in_ωB97M-V": {"set_by": "the products' parting", "ΔH_kJ_per_mol": 324, "log10_of_the_prefactor_of_exp(−ΔH/RT)_per_s": 16.9}}, "400 °C": {"log10_of_the_rate_per_s": {"ωB97M-V": -8.2, "PBE0-D3(BJ)": -10.0, "r²SCAN-D4": -11.2, "ωB97M(2)": -10.4, "CCSD(T)": -9.7}, "spread_across_methods_in_powers_of_ten": 3.0, "in_ωB97M-V": {"set_by": "the products' parting", "ΔH_kJ_per_mol": 323, "log10_of_the_prefactor_of_exp(−ΔH/RT)_per_s": 16.9}}}, "species": [{"species": "ReO3Br", "name": "bromotrioxorhenium", "formula": "BrO3Re", "spin": "singlet", "starts_relaxed": {"by the learned potential": 16, "by DFT, until clearly higher": 3}, "in_PBE0-D3(BJ)": {"bonds_to_the_centre": [{"ligand": "O", "count": 3, "distances_Å": {"Re–O": 1.686}, "bond_order": 1.61, "relaxed_force_constant_N_per_m": 934, "ligand's_intrinsic_charge_e": -0.55}, {"ligand": "Br", "count": 1, "distances_Å": {"Re–Br": 2.369}, "bond_order": 0.85, "relaxed_force_constant_N_per_m": 273, "ligand's_intrinsic_charge_e": -0.25}], "angles_degrees": {"Br–Re–O": [109], "O–Re–O": [110]}, "centre's_charge_e": {"intrinsic": 1.91, "Bader": 2.72}, "dipole_moment_D": 2.16, "highest_filled_level_eV": -9.78, "orbital_gap_eV": 6.45, "zero_point_energy_kJ_per_mol": 28.7, "entropy_at_298_K_J_per_mol_K": 333, "strongest_harmonic_infrared_bands_[cm⁻¹,km/mol]": [[175, 2], [346, 33], [357, 3], [1029, 309], [1079, 47]], "atoms_Å": "Re 0.000 0.000 0.000; O 0.467 -1.617 0.094; O 0.111 0.528 -1.597; O 1.006 0.936 0.976; Br -2.238 0.215 0.745"}}, {"species": "ReO3", "name": "rhenium trioxide", "formula": "O3Re", "spin": "doublet", "⟨S²⟩_in_ωB97M-V": 0.754, "starts_relaxed": {"by the learned potential": 16, "by DFT, until clearly higher": 5}, "in_PBE0-D3(BJ)": {"bonds_to_the_centre": [{"ligand": "O", "count": 3, "distances_Å": {"Re–O": 1.691}, "bond_order": 1.67, "relaxed_force_constant_N_per_m": 907, "ligand's_intrinsic_charge_e": -0.6}], "angles_degrees": {"O–Re–O": [115]}, "centre's_charge_e": {"intrinsic": 1.79, "Bader": 2.48}, "centre's_intrinsic_spin_population": 0.97, "dipole_moment_D": 1.92, "highest_filled_level_eV": -8.9, "orbital_gap_eV": 3.92, "zero_point_energy_kJ_per_mol": 23.7, "entropy_at_298_K_J_per_mol_K": 299, "strongest_harmonic_infrared_bands_[cm⁻¹,km/mol]": [[189, 18], [332, 2], [1021, 354], [1072, 7]], "atoms_Å": "Re 0.000 0.000 0.000; O 0.429 0.712 -1.473; O 1.288 -0.631 0.896; O -1.385 -0.969 -0.046"}}, {"species": "Br", "name": "bromine atom", "formula": "Br", "smiles": "[Br]", "spin": "doublet", "⟨S²⟩_in_ωB97M-V": 0.752}], "run_times": ["search over shapes, conformers and spins, with the learned potential OrbMol-v2, 2 runs (4 to 5 atoms): 16 to 19 s each on 4 vCPUs (AMD EPYC).", "PBE0-D3(BJ) relaxations and vibrations, in the DFT code, 3 runs (1 to 5 atoms): 7 to 648 s each on 4 vCPUs (AMD EPYC, Intel Xeon).", "single points in four functionals, with PBE0's charges and bond orders, in the DFT code, 3 runs (1 to 5 atoms): 12 to 146 s each on 4 vCPUs (AMD EPYC, Intel Xeon).", "PBE0 single points without and with spin–orbit coupling, in the DFT code, 3 runs (2 to 5 atoms): 3 to 11 s each on 4 vCPUs (AMD EPYC).", "CCSD(T) in a triple-zeta basis, and MP2 in a quadruple-zeta one, in the DFT code (5 atoms): 37 s on 16 vCPUs (AMD EPYC).", "CCSD(T) in a triple-zeta basis, and MP2 in a quadruple-zeta one, in the DFT code (4 atoms): 109 s on 8 vCPUs (AMD EPYC).", "CCSD(T) in a triple-zeta basis, and MP2 in a quadruple-zeta one, in the DFT code (1 atoms): 4 s on 4 vCPUs (AMD EPYC).", "PBE0-D3(BJ) single points of the two unrelaxed fragments, in the DFT code (4 atoms): 11 s on 4 vCPUs (AMD EPYC)."]}